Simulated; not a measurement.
{"formula": "Ba3AgSn3", "space_group": "C2/m", "property": "plasma frequency and Fermi velocity", "method": {"name": "r²SCAN", "program": "The DFT code and BoltzTraP2 26.3.1", "known_error": "In our tests on 28 metals, its plasma frequencies missed the measured ones by 13% in the median and were mostly too high, most of all in the magnets Fe and FeSn, at 1.7 and 2.6 times the measured."}, "notes": ["BoltzTraP2 interpolated the bands from 2378 irreducible k-points. The sums over the Fermi surface are at 300 K, without spin–orbit coupling. The plasma frequency is Drude's, unscreened. All electrons are taken to have one mean free path λ, which isn't calculated. Correlations that make electrons heavier are left out."], "structure": {"cell": {"a": 12.57, "b": 5.137, "c": 16.887, "beta": 110.57}, "sites": [["Ba", "4i", 0.0328, 0, 0.2728], ["Ba", "4i", 0.1748, 0, 0.5793], ["Ba", "4i", 0.3183, 0, 0.8913], ["Ag", "4i", 0.3939, 0, 0.1206], ["Sn", "4i", 0.0702, 0, 0.9499], ["Sn", "4i", 0.3274, 0, 0.2702], ["Sn", "4i", 0.4649, 0, 0.575]], "relaxed_in": "r²SCAN", "starting_structure": "a calculated one from the Alexandria database"}, "values": {"plasma_frequency_eV": 1.78, "rms_fermi_velocity_1e5_m_per_s": 3.34, "resistivity_times_mean_free_path_1e-16_ohm_m2": 56.6, "lowest_plasma_frequency_eV": 1.17, "highest_plasma_frequency_eV": 2.34, "resistivity_times_mean_free_path_along_best_axis_1e-16_ohm_m2": 38.0, "resistivity_times_mean_free_path_along_worst_axis_1e-16_ohm_m2": 128}, "ground_state": {"method": "r²SCAN", "program": "dft", "energy_above_hull_meV_per_atom": 22, "magnetic_order": "none"}, "notes_on_the_results": {"notes": ["The plasma frequency is 2.34 eV along b, 1.65 at 20° from a and 1.17 at 20° from the normal to the ab plane, with a root mean square of 1.78. On their own k-mesh, these sums have 0.40 states per eV and atom at the Fermi level.", "The resistivity times λ is 38.0 × 10⁻¹⁶ Ω m² along b, 53.2 at 11° from a and 128 at 11° from the normal to the ab plane, with a harmonic mean of 56.6."]}, "run_times": {"this_property": ["r²SCAN single point with band energies, 10 runs (14 atoms, 120 k-points): from 16 s (bands at 43 k-points) to 2.0 min (bands at 1,189 k-points) on 16 vCPUs (AMD EPYC), summing to 11 min.", "BoltzTraP2, band interpolation and Boltzmann transport, 5 runs (14 atoms, 5 bands): from 3 s (43 irreducible k-points) to 25 s (2,378 irreducible k-points) on 4 vCPUs (AMD EPYC), summing to 39 s.", "Together these used 2.9 vCPU-hours."]}}